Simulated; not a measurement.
{"formula": "TaIrS4", "space_group": "Pmn2_1", "property": "band gap under pressure", "method": {"name": "r²SCAN+rVV10, from cells of slightly less and more volume with the shape and atoms relaxed, at 0 K", "program": "dft", "known_error": "In our tests of r²SCAN on nine mostly stiff crystals without moments, the gap's dE/d ln V was on average 1.0 eV from the measured one and its dE/dP 7 meV per GPa, though a soft crystal's error per GPa can be many times that."}, "notes": ["Its molecules, chains or layers are only weakly bound to one another, so the modulus, and any slope per GPa, is rough.", "The slopes leave out spin–orbit coupling, which can change them."], "caution": "Some of these results are doubtful; see the notes after them.", "values": {"gap_slope_with_pressure_meV_per_GPa": null, "gap_slope_with_log_volume_eV": null, "least_direct_gap_slope_with_log_volume_eV": 1.58, "hydrostatic_bulk_modulus_GPa": 35.2}, "structure": {"cell": {"a": 3.469, "b": 11.284, "c": 11.86}, "sites": [["Ir", "2a", 0, 0.035, 0], ["Ir", "2a", 0, 0.241, 0.4965], ["Ta", "2a", 0, 0.551, 1.0031], ["Ta", "2a", 0, 0.7567, 0.4957], ["S", "2a", 0, 0.0581, 0.3953], ["S", "2a", 0, 0.1886, 0.8607], ["S", "2a", 0, 0.3493, 0.1088], ["S", "2a", 0, 0.393, 0.6378], ["S", "2a", 0, 0.5549, 0.3911], ["S", "2a", 0, 0.7, 0.8667], ["S", "2a", 0, 0.8523, 0.1006], ["S", "2a", 0, 0.9076, 0.6304]], "relaxed_in": "r²SCAN+rVV10", "starting_structure": "a guess, made by putting other elements into another crystal's structure, and relaxing or resizing it with learned potentials"}, "ground_state": {"method": "r²SCAN+rVV10", "program": "dft", "energy_above_hull_meV_per_atom": 0, "band_gap_eV": 0.51, "band_gap_with_spin_orbit_eV": 0.51, "magnetic_order": "none"}, "notes_on_the_results": {"notes": ["With 2% less and more volume (steps of 0.02 in ln V), and the shape and atoms relaxed, the pressure changes by +0.80 and −0.61 GPa, which is a bulk modulus of 35.2 GPa. Each 1% of volume changes a by 0.08%, b by 0.11% and c by 0.81%.", "The r²SCAN+rVV10 gap changes by −43 meV when squeezed and by +28 meV when stretched. Those make no single slope. The squeezed side alone gives a dE/d ln V of 2.14 eV and the stretched side 1.41, and neither counts as a result.", "The least direct gap changes by −33 meV when squeezed and by +30 meV when stretched, so its dE/d ln V is 1.58 eV and its dE/dP is −45.0 meV per GPa.", "The remaining notes are on the crystal's structure and ground state.", "At its size, the gap in r²SCAN+rVV10 is typically 20 to 40% too narrow, by our tests, and can be under half the real one."]}, "run_times": {"this_property": ["r²SCAN+rVV10 relaxation in a fixed cell, 6 runs (24 atoms, 96 k-points): from 24 s (3 steps) to 68 s (7 steps) on 16 vCPUs, summing to 4.3 min.", "r²SCAN+rVV10 single point with band energies, 3 runs (24 atoms, 48 k-points, bands at 26 k-points): 14 to 17 s each on 16 vCPUs, summing to 47 s.", "Together these used 81 vCPU-minutes."]}}